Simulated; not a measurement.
{"formula": "Pt4SeS3", "space_group": "P-4m2", "property": "Seebeck coefficient against doping and temperature", "of": {"carriers": "electrons"}, "method": {"name": "Boltzmann equation at a constant relaxation time, on HSE06's bands with spin–orbit coupling, as our own script fitted them to its levels and r²SCAN's", "program": "The DFT code and BoltzTraP2 26.3.1", "known_error": "In our tests on 16 doped crystals with gaps under 1 eV in r²SCAN, it missed 66 measured coefficients by 20 μV/K in the median, and nine in ten by under 70. Our checks add no k-points between the lines that a note describes, so a value can occasionally be off by several times what they show, above all where many bands cross near an edge, as in a supercell."}, "notes": ["Each mass is that of one parabolic band with as many electrons and the same conductivity or Seebeck coefficient.", "The values without an axis are for grains of all orientations side by side.", "While one sign of carrier conducts, the coefficient depends on how the relaxation time changes with energy, and not on its length. The second set of values has scattering in proportion to the density of states, which in doped crystals missed measurements by more, nearly always falling short, and sometimes had the wrong sign.", "The highest power factor is sought among the dopings of 10¹⁷ to 10²¹ per cm³ that give the coefficient the carriers' own sign, and leave the Fermi level within 0.5 eV of the gap.", "Doping only moves the Fermi level in the static crystal's bands, which is crude at 10²¹ per cm³. Phonon drag and polarons are left out, and whether the crystal can be so doped or so heated isn't calculated."], "values": {"net_doping_per_cm3": [1e+18, 1e+19, 1e+20, 1e+21], "seebeck_coefficient_microvolt_per_K": {"300 K": [-533, -340, -170, -49], "600 K": [-643, -445, -254, -91], "900 K": [-696, -498, -303, -124]}, "seebeck_coefficient_with_scattering_by_density_of_states_microvolt_per_K": {"300 K": [-424, -235, -104, -38], "600 K": [-566, -370, -194, -67], "900 K": [-636, -439, -250, -90]}, "seebeck_coefficient_by_axis_microvolt_per_K": {"a": {"300 K": [-538, -345, -174, -50], "600 K": [-647, -450, -258, -92], "900 K": [-699, -501, -306, -124]}, "c": {"300 K": [-527, -334, -166, -47], "600 K": [-637, -440, -249, -89], "900 K": [-692, -494, -299, -123]}}, "conductivity_over_relaxation_time_1e18_per_ohm_m_s": {"300 K": [0.051, 0.5, 4.7, 43], "600 K": [0.046, 0.46, 4.5, 43], "900 K": [0.044, 0.44, 4.4, 42]}, "conductivity_over_relaxation_time_by_axis_1e18_per_ohm_m_s": {"a": {"300 K": [0.042, 0.41, 3.9, 39], "600 K": [0.039, 0.39, 3.9, 38], "900 K": [0.038, 0.38, 3.8, 37]}, "c": {"300 K": [0.069, 0.68, 6.2, 53], "600 K": [0.059, 0.59, 5.8, 52], "900 K": [0.056, 0.56, 5.5, 51]}}, "undoped_seebeck_coefficient_microvolt_per_K": {"600 K": -258, "900 K": -212}, "undoped_seebeck_coefficient_with_scattering_by_density_of_states_microvolt_per_K": {"600 K": -97, "900 K": -288}, "undoped_seebeck_coefficient_by_axis_microvolt_per_K": {"a": {"600 K": 49, "900 K": -44}, "c": {"600 K": -970, "900 K": -556}}, "undoped_conductivity_over_relaxation_time_1e18_per_ohm_m_s": {"600 K": 7.3e-06, "900 K": 0.0017}, "undoped_conductivity_over_relaxation_time_by_axis_1e18_per_ohm_m_s": {"a": {"600 K": 7.6e-06, "900 K": 0.0017}, "c": {"600 K": 6.6e-06, "900 K": 0.0016}}, "undoped_carriers_of_each_sign_per_cm3": {"600 K": 93000000000000.0, "900 K": 2.3e+16}, "fermi_level_above_the_conduction_band_bottom_eV": {"300 K": [-0.08, -0.02, 0.05, 0.23], "600 K": [-0.24, -0.12, 0.01, 0.22], "900 K": [-0.42, -0.24, -0.05, 0.2]}, "conductivity_mass_in_electron_masses": {"300 K": [0.55, 0.56, 0.6, 0.65], "600 K": [0.61, 0.61, 0.62, 0.66], "900 K": [0.64, 0.64, 0.64, 0.67]}, "seebeck_mass_in_electron_masses": {"300 K": [1.4, 1.4, 1.6, 1.6], "600 K": [1.6, 1.6, 1.6, 1.6], "900 K": [1.6, 1.6, 1.6, 1.6]}, "highest_power_factor_over_relaxation_time_1e10_W_per_m_K2_s": {"300 K": 15, "600 K": 40, "900 K": 66}, "doping_at_that_power_factor_per_cm3": {"300 K": 2e+20, "600 K": 5e+20, "900 K": 7e+20}, "seebeck_coefficient_at_that_power_factor_microvolt_per_K": {"300 K": -123, "600 K": -140, "900 K": -151}, "gap_of_these_bands_eV": 1.44}, "structure": {"cell": {"a": 3.536, "c": 12.395}, "sites": [["Pt", "2g", 0, 0.5, 0.1331], ["Pt", "2g", 0, 0.5, 0.6221], ["Se", "1a", 0, 0, 0], ["S", "1d", 0, 0, 0.5], ["S", "2e", 0, 0, 0.2556]], "relaxed_in": "r²SCAN", "starting_structure": "a calculated one from the Materials Project"}, "ground_state": {"method": "r²SCAN", "program": "dft", "energy_above_hull_meV_per_atom": 14, "magnetic_order": "none"}, "notes_on_the_results": {"notes": ["The bands are r²SCAN's, corrected by a fit to HSE06's own levels at 52 k-points. Near the edges the fit misses a point that is left out of it by about 7 meV, on average.", "The bands have a gap of 1.44 eV, against a gap of 0.53 eV in r²SCAN with spin–orbit coupling.", "The sums count the calculated bands' states within 1.2 eV of the band edges, with BoltzTraP2's limit on the Fermi function's argument (fd._FD_XMAX) set to 60. For the second set, our script finds the mean squared velocity at each energy in bins of 0.005 meV, on up to eight randomly shifted k-meshes.", "BoltzTraP2 interpolated the bands from 1,206 k-points that symmetry leaves distinct, and misses further points near the edges by about 1 meV. The crystal's lattice planes lie up to 12.4 Å apart, so each k-point near a band edge was put on a line of 16 across the zone, at right angles to those planes. As a check, the sums were repeated with lines of half as many, and with a Fourier series that is smoother from one line to the next, each time with other random shifts. That changes the given tables of Seebeck coefficients and conductivities by 2% or less, with a coefficient's size taken as at least 86 μV/K and at most 500.", "The undoped values hang on the gap, and the coefficient above all on the assumption that electrons and holes have the same relaxation time. At 600 and 900 K they hold only for a perfect crystal, since a real one's defects can outnumber so few carriers. At 300 K so few carriers cross the gap that they aren't given.", "The remaining notes are on the crystal's structure and ground state.", "At its size, the gap in r²SCAN is typically 20 to 40% too narrow, by our tests, and can be under half the real one."]}, "run_times": {"this_property": ["r²SCAN+SOC single point with band energies, 4 runs (8 atoms, 128 k-points): from 9 s (bands at 40 k-points) to 81 s (bands at 113 k-points) on 16 vCPUs, summing to 2.5 min.", "r²SCAN+SOC single point with band energies (8 atoms, 128 k-points, bands at 10 k-points): 40 s on 4 vCPUs (Intel Xeon).", "Gaussian-process model of a hybrid's correction to the bands, 4 runs: 2 to 3 s each on 4 vCPUs (AMD EPYC), summing to 9 s.", "HSE06+SOC single point with band energies, 3 runs (8 atoms, 36 k-points, light settings): from 40 s (bands at 12 k-points) to 50 s (bands at 18 k-points) on 16 vCPUs (AMD EPYC), summing to 2.2 min.", "r²SCAN+SOC single point with band energies, 7 runs (8 atoms, 128 k-points, bands at 133 k-points): 67 to 82 s each on 16 vCPUs (Intel Xeon), summing to 8.6 min.", "BoltzTraP2, band interpolation and Boltzmann transport, 3 runs (8 atoms, 16 bands): from 26 s (636 irreducible k-points) to 52 s (1,206 irreducible k-points) on 4 vCPUs (AMD EPYC), summing to 2.0 min.", "Together these used 3.7 vCPU-hours."]}}